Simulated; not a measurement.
{"formula": "Mg2IrBi", "space_group": "P4/mmm", "property": "plasma frequency and Fermi velocity", "method": {"name": "r²SCAN", "program": "The DFT code and BoltzTraP2 26.3.1", "known_error": "In our tests on 28 metals, its plasma frequencies missed the measured ones by 13% in the median and were mostly too high, most of all in the magnets Fe and FeSn, at 1.7 and 2.6 times the measured."}, "notes": ["BoltzTraP2 interpolated the bands from 550 irreducible k-points. The sums over the Fermi surface are at 300 K, without spin–orbit coupling. The plasma frequency is Drude's, unscreened. All electrons are taken to have one mean free path λ, which isn't calculated. Correlations that make electrons heavier are left out."], "values": {"plasma_frequency_eV": 7.23, "rms_fermi_velocity_1e5_m_per_s": 11.2, "resistivity_times_mean_free_path_1e-16_ohm_m2": 11.6, "lowest_plasma_frequency_eV": 5.3, "highest_plasma_frequency_eV": 8.03, "resistivity_times_mean_free_path_along_best_axis_1e-16_ohm_m2": 10.2, "resistivity_times_mean_free_path_along_worst_axis_1e-16_ohm_m2": 16.0}, "structure": {"cell": {"a": 3.192, "c": 8.074}, "sites": [["Mg", "2g", 0, 0, 0.1801], ["Ir", "1c", 0.5, 0.5, 0], ["Bi", "1d", 0.5, 0.5, 0.5]], "relaxed_in": "r²SCAN", "starting_structure": "a calculated one from the Alexandria database"}, "ground_state": {"method": "r²SCAN", "program": "dft", "energy_above_hull_meV_per_atom": 95, "magnetic_order": "none"}, "notes_on_the_results": {"notes": ["The plasma frequency is 8.03 eV in the ab plane and 5.30 along c, with a root mean square of 7.23. On their own k-mesh, these sums have 0.33 states per eV and atom at the Fermi level.", "The resistivity times λ is 10.2 × 10⁻¹⁶ Ω m² in the ab plane and 16.0 along c, with a harmonic mean of 11.6."]}, "run_times": {"this_property": ["r²SCAN single point with band energies, 5 runs (4 atoms, 576 k-points): from 11 s (bands at 93 k-points) to 18 s (bands at 320 k-points) on 4 vCPUs (AMD EPYC), summing to 74 s.", "BoltzTraP2, band interpolation and Boltzmann transport, 3 runs (4 atoms, 3 bands): from 9 s (243 irreducible k-points) to 10 s (93 irreducible k-points) on 4 vCPUs (Intel Xeon), summing to 28 s.", "Together these used 6.8 vCPU-minutes."]}}